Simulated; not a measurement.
{"material": "amorphous SiO₂/largely crystalline HfO₂ with an oxide layer of In", "family": "dipole layers between amorphous silica and largely crystalline hafnia", "design": {"dopant": "In", "codopant": null, "share": 50}, "added_cations_1e14_per_cm2": {"In": 7.26}, "method": "Learned potentials made this structure. NEP89 quenched the two films, and PET-MAD relaxed them, and then, with every mass set to 25 u, melted the middle of the stack at 5000 K, held it at 3200 K for 4.5 ps, cooled it to 1400 K in 9 ps and then to 100 K, and relaxed it. r²SCAN at 500 eV (PAW, Γ point, dipole correction) then relaxed it for up to 12 steps, towards 0.12 eV/Å. Atoms tagged 0 stayed where the potentials put them, and those tagged 2 moved as one body. The undoped stacks' and crystalline oxides' values were calculated beforehand in the DFT code, with the same PAW files. A threshold shift is the vacuum step of a blank, which is the same stack with a layer of HfO₂, less this stack's.", "check_against_measurements": "This method missed its check: for six elements, differences between mean shifts were 0.32 V off, where 0.25 was allowed and predicting no change gives 0.44. That supports a large change's direction, and not its size. The other quantities are unchecked. No measured shift was compared for In.", "limits": "There is no silicon channel, gate metal or fixed charge, and the layer was put at the interface by hand. The potentials have no explicit long-range electrostatics. PET-MAD's energies favour large dipoles more than r²SCAN's do, so it probably exaggerates differences between layers. The slab's free faces can set its gap. The melt's height is fixed by an assumed volume for each oxide, which the added thickness mostly repeats.", "note": "This is one small glass. Its step scatters from glass to glass by 0.6 to 1.2 V, depending on the layer, so only the mean of many is a prediction. A state's shares are as the DFT code divides it among the atoms, and another division would give other shares.", "zero_of_the_shifts": "The blank only adds HfO₂ to HfO₂, which should shift nothing, yet its vacuum step lies 0.26 ± 0.05 V from that of the stack with no layer, for an unknown cause. So the zero of these shifts is unsure by about that much, and those from the blank were mostly more negative than the measured ones. This layer's mean shift is negative from the blank and positive from the stack with no layer, so the calculation doesn't show which way it moves a threshold.", "threshold_shift_of_all_cells_V": {"mean": -0.026, "standard_error": 0.066, "cells": 124, "mean_from_the_stack_with_no_layer": 0.25}, "r2SCAN": {"vacuum_step_hafnia_less_silica_eV": -1.645, "slab_gap_eV": 2.924, "highest_filled_state_shares": {"O": 0.94, "Si": 0.01, "Hf": 0.04, "In": 0.01}, "lowest_empty_state_shares": {"O": 0.54, "Si": 0.03, "Hf": 0.04, "In": 0.39}, "threshold_shift_V": 0.12, "largest_force_left_eV_per_angstrom": 0.118, "dopants": {"In": {"effective_coordination_number": 4.96, "oxygen_bond_angstrom": 2.137, "share_of_its_oxygens_on_Si": 0.42, "share_of_its_oxygens_on_Hf": 0.58}}, "Si_O_Si_bridges": 42, "oxygens_on_one_Si": 12, "O_O_bonds": 0}, "structure_from_the_learned_potentials": {"cell_angstrom": [10.5, 10.5, 29.0], "elements": "O Si Si O O O Si O O O O Si O Si Si O Si Si O O O Si Si O O O O O O O O O Si O O O Si Si O O O Si O O O O Si O Si O Si O O O O Si O O Si Si O O Si Si O O Si O Si O O O Hf O O Hf O O Hf O O O Hf Hf Hf O O Hf O O Hf O O Hf O O O Hf O O O O O O Hf Hf O O O O O O O O O O O Hf Hf O O O O O O Hf Hf O O Hf O O Hf Hf Hf O O O O Hf O Hf Hf Hf O O O O In O In O O O In In O In O In In O In O", "tags": "11011110011110101111101110110111100101000000001100000110011111001001000012212211222112212211122211111112211121121222122111212212221122222111122111111111111111111111", "positions_angstrom": [[1.484, 2.549, 9.641], [2.39, 8.526, 9.309], [0.545, 3.571, 8.812], [8.332, 2.494, 12.445], [10.146, 4.288, 9.968], [6.799, 4.158, 13.697], [3.849, 2.337, 14.46], [4.433, 6.752, 5.225], [5.133, 9.379, 5.721], [9.068, 8.99, 10.506], [4.832, 5.43, 9.468], [8.715, 4.966, 10.347], [10.368, 8.244, 12.613], [8.955, 9.348, 6.862], [8.989, 8.891, 12.131], [5.259, 4.156, 5.281], [1.433, 8.115, 12.241], [9.167, 1.307, 11.783], [1.887, 6.598, 12.246], [5.138, 0.813, 10.579], [8.618, 5.072, 11.935], [8.358, 6.497, 8.115], [4.202, 0.597, 11.928], [8.682, 8.745, 15.219], [2.086, 3.518, 12.095], [4.256, 7.725, 7.663], [8.806, 6.439, 9.657], [2.151, 8.854, 13.56], [6.817, 6.023, 8.039], [7.804, 8.034, 12.86], [4.738, 6.343, 13.123], [8.869, 10.451, 12.62], [5.292, 10.213, 9.394], [9.848, 2.943, 7.838], [9.446, 10.3, 8.076], [4.53, 1.68, 13.129], [4.066, 5.213, 5.659], [1.664, 2.22, 11.253], [5.896, 3.523, 7.692], [5.955, 1.586, 5.766], [10.474, 4.151, 5.548], [6.244, 3.152, 6.146], [1.408, 8.662, 7.899], [2.59, 8.597, 5.658], [10.284, 9.016, 5.936], [8.441, 7.936, 7.436], [7.484, 7.998, 14.473], [8.728, 1.077, 10.236], [6.064, 0.06, 6.38], [7.864, 3.404, 5.959], [1.165, 8.214, 6.366], [2.559, 4.74, 5.212], [1.379, 4.453, 7.715], [6.89, 9.701, 9.491], [2.689, 0.992, 11.429], [1.242, 4.994, 6.163], [0.971, 6.608, 6.194], [2.665, 6.883, 9.347], [8.224, 3.982, 13.073], [8.494, 10.138, 9.505], [4.461, 9.623, 12.439], [7.324, 4.253, 9.793], [9.262, 3.897, 6.623], [3.867, 6.323, 8.452], [3.823, 9.389, 9.437], [5.434, 0.229, 7.879], [4.122, 8.143, 6.064], [1.636, 8.789, 10.731], [6.134, 4.733, 8.753], [9.126, 5.378, 7.265], [7.634, 10.082, 6.222], [3.843, 5.244, 7.258], [3.819, 2.474, 18.549], [5.55, 7.74, 21.972], [5.549, 10.464, 21.778], [0.398, 2.573, 18.364], [9.05, 7.74, 21.97], [7.302, 5.254, 23.733], [9.238, 10.224, 16.346], [8.632, 3.46, 18.808], [9.052, 10.463, 21.779], [0.299, 2.813, 23.783], [9.05, 3.961, 23.36], [9.218, 5.107, 19.686], [7.23, 2.317, 17.801], [3.799, 5.254, 23.733], [9.048, 2.489, 21.97], [3.979, 7.701, 17.452], [3.799, 8.062, 23.785], [7.3, 2.812, 23.788], [9.062, 10.36, 19.658], [0.243, 1.197, 20.152], [5.819, 8.932, 17.77], [9.051, 9.21, 23.362], [0.301, 8.062, 23.785], [0.301, 0.005, 23.736], [9.04, 6.265, 17.884], [2.132, 5.211, 19.541], [5.543, 6.46, 18.172], [2.209, 6.75, 18.04], [7.335, 6.12, 20.036], [3.637, 9.208, 19.167], [0.399, 9.211, 19.631], [0.299, 5.255, 23.733], [2.051, 3.96, 23.36], [7.268, 7.646, 18.483], [3.798, 6.384, 20.158], [5.401, 1.035, 18.101], [7.3, 0.003, 23.735], [3.827, 1.135, 20.147], [2.282, 1.769, 14.611], [9.052, 5.214, 21.776], [5.672, 3.482, 18.6], [2.051, 10.463, 21.778], [5.551, 5.214, 21.777], [5.551, 2.489, 21.973], [7.317, 1.034, 19.964], [5.551, 3.961, 23.36], [7.3, 6.625, 22.26], [0.615, 9.207, 16.704], [9.373, 1.085, 18.009], [0.31, 6.436, 20.037], [2.051, 2.489, 21.97], [10.446, 0.759, 15.144], [3.8, 2.813, 23.786], [3.8, 1.374, 22.261], [5.365, 5.139, 19.71], [7.301, 8.062, 23.787], [2.049, 5.214, 21.777], [2.05, 9.21, 23.361], [0.44, 3.968, 19.798], [3.845, 3.97, 14.388], [0.299, 6.624, 22.259], [5.551, 9.211, 23.362], [0.299, 1.374, 22.26], [2.05, 7.741, 21.969], [3.8, 0.004, 23.736], [2.252, 3.738, 18.035], [7.139, 3.742, 16.456], [2.036, 10.351, 19.678], [3.631, 9.34, 16.013], [7.299, 1.375, 22.262], [3.8, 6.625, 22.259], [5.513, 10.189, 19.585], [3.708, 3.89, 20.014], [9.456, 4.129, 14.203], [2.033, 1.22, 18.189], [4.57, 1.835, 15.82], [0.408, 2.714, 14.732], [0.239, 1.716, 11.912], [3.193, 5.118, 12.615], [10.366, 3.526, 16.625], [7.406, 6.499, 15.192], [4.313, 6.746, 15.78], [5.559, 5.295, 14.828], [5.51, 10.454, 16.098], [7.169, 8.926, 19.987], [0.303, 7.722, 18.147], [7.436, 0.747, 16.387], [1.791, 10.132, 15.217], [4.214, 8.199, 13.914], [6.098, 8.822, 14.759], [8.732, 4.922, 16.102], [8.805, 8.973, 18.054]]}, "structure_after_r2SCAN": {"cell_angstrom": [10.5, 10.5, 29.0], "elements": "O Si Si O O O Si O O O O Si O Si Si O Si Si O O O Si Si O O O O O O O O O Si O O O Si Si O O O Si O O O O Si O Si O Si O O O O Si O O Si Si O O Si Si O O Si O Si O O O Hf O O Hf O O Hf O O O Hf Hf Hf O O Hf O O Hf O O Hf O O O Hf O O O O O O Hf Hf O O O O O O O O O O O Hf Hf O O O O O O Hf Hf O O Hf O O Hf Hf Hf O O O O Hf O Hf Hf Hf O O O O In O In O O O In In O In O In In O In O", "tags": "11011110011110101111101110110111100101000000001100000110011111001001000012212211222112212211122211111112211121121222122111212212221122222111122111111111111111111111", "positions_angstrom": [[1.54, 2.62, 9.664], [2.421, 8.536, 9.276], [0.545, 3.571, 8.812], [8.286, 2.516, 12.305], [10.137, 4.268, 9.974], [6.754, 4.126, 13.569], [4.036, 2.579, 14.352], [4.433, 6.752, 5.225], [5.133, 9.379, 5.721], [9.154, 9.015, 10.418], [4.827, 5.424, 9.47], [8.709, 4.975, 10.313], [10.449, 8.379, 12.595], [8.955, 9.348, 6.862], [9.063, 8.928, 12.031], [5.259, 4.156, 5.281], [1.485, 8.161, 12.178], [9.152, 1.331, 11.716], [1.794, 6.597, 12.173], [5.159, 0.938, 10.483], [8.54, 5.136, 11.878], [8.358, 6.497, 8.115], [4.332, 0.846, 11.898], [8.886, 8.748, 15.015], [1.924, 3.589, 12.233], [4.256, 7.725, 7.663], [8.827, 6.45, 9.642], [2.322, 8.875, 13.408], [6.817, 6.023, 8.039], [7.895, 8.013, 12.676], [4.805, 6.458, 12.822], [8.848, 10.475, 12.537], [5.311, 10.242, 9.394], [9.848, 2.943, 7.838], [9.446, 10.3, 8.076], [4.732, 2.019, 12.982], [4.066, 5.213, 5.659], [1.654, 2.295, 11.269], [5.896, 3.523, 7.692], [5.955, 1.586, 5.766], [10.474, 4.151, 5.548], [6.244, 3.152, 6.146], [1.408, 8.662, 7.899], [2.59, 8.597, 5.658], [10.284, 9.016, 5.936], [8.441, 7.936, 7.436], [7.658, 8.034, 14.295], [8.758, 1.109, 10.167], [6.064, 0.06, 6.38], [7.864, 3.404, 5.959], [1.165, 8.214, 6.366], [2.559, 4.74, 5.212], [1.379, 4.453, 7.715], [6.904, 9.729, 9.521], [2.772, 1.165, 11.477], [1.242, 4.994, 6.163], [0.971, 6.608, 6.194], [2.673, 6.89, 9.348], [8.196, 3.986, 12.966], [8.508, 10.161, 9.475], [4.631, 9.947, 12.551], [7.336, 4.241, 9.758], [9.262, 3.897, 6.623], [3.867, 6.323, 8.452], [3.867, 9.388, 9.463], [5.434, 0.229, 7.879], [4.122, 8.143, 6.064], [1.669, 8.839, 10.681], [6.134, 4.733, 8.753], [9.126, 5.378, 7.265], [7.634, 10.082, 6.222], [3.843, 5.244, 7.258], [4.21, 2.636, 18.04], [5.925, 7.961, 21.539], [5.924, 10.684, 21.345], [0.776, 2.774, 17.919], [9.425, 7.96, 21.537], [7.677, 5.474, 23.3], [9.517, 10.363, 15.924], [9.088, 3.598, 18.412], [9.427, 10.684, 21.346], [0.674, 3.034, 23.35], [9.425, 4.181, 22.927], [9.598, 5.275, 19.28], [7.636, 2.397, 17.482], [4.174, 5.475, 23.3], [9.423, 2.71, 21.537], [4.328, 7.851, 17.229], [4.174, 8.283, 23.352], [7.674, 3.033, 23.355], [9.452, 10.532, 19.249], [0.622, 1.403, 19.718], [6.156, 9.066, 17.453], [9.426, 9.43, 22.929], [0.676, 8.282, 23.352], [0.676, 0.225, 23.302], [9.397, 6.422, 17.491], [2.508, 5.379, 19.106], [5.929, 6.567, 17.727], [2.524, 6.927, 17.664], [7.712, 6.307, 19.624], [3.982, 9.382, 18.811], [0.776, 9.407, 19.239], [0.674, 5.475, 23.3], [2.426, 4.18, 22.926], [7.634, 7.813, 18.096], [4.194, 6.606, 19.692], [5.79, 1.145, 17.729], [7.675, 0.223, 23.302], [4.18, 1.339, 19.708], [2.547, 1.886, 14.461], [9.427, 5.434, 21.342], [6.1, 3.568, 18.317], [2.426, 10.683, 21.345], [5.926, 5.435, 21.344], [5.926, 2.71, 21.54], [7.702, 1.225, 19.56], [5.926, 4.181, 22.927], [7.674, 6.846, 21.826], [0.889, 9.379, 16.337], [9.714, 1.229, 17.575], [0.653, 6.637, 19.63], [2.426, 2.709, 21.537], [10.684, 0.887, 14.705], [4.175, 3.034, 23.353], [4.175, 1.594, 21.828], [5.751, 5.285, 19.286], [7.676, 8.282, 23.354], [2.424, 5.434, 21.344], [2.425, 9.43, 22.928], [0.836, 4.172, 19.365], [3.892, 4.2, 14.278], [0.674, 6.845, 21.826], [5.926, 9.431, 22.929], [0.674, 1.594, 21.827], [2.425, 7.961, 21.536], [4.175, 0.224, 23.303], [2.615, 3.907, 17.599], [7.523, 3.801, 16.181], [2.398, 10.574, 19.255], [3.929, 9.538, 15.781], [7.674, 1.595, 21.828], [4.174, 6.846, 21.826], [5.877, 10.341, 19.217], [4.078, 4.103, 19.526], [9.507, 4.125, 13.959], [2.39, 1.377, 17.723], [4.78, 2.144, 15.73], [0.663, 2.858, 14.251], [0.236, 1.739, 11.879], [3.195, 5.232, 12.526], [10.769, 3.694, 16.187], [7.564, 6.538, 14.979], [4.466, 6.92, 15.491], [5.683, 5.488, 14.562], [5.787, 10.619, 15.771], [7.548, 9.097, 19.616], [0.637, 7.9, 17.763], [7.723, 0.865, 15.98], [2.098, 10.33, 14.962], [4.384, 8.3, 13.749], [6.303, 8.887, 14.559], [9.058, 5.033, 15.826], [9.166, 9.131, 17.7]]}, "run_times": ["melt and quench of 2 cells with the learned potential PET-MAD, 64 runs (164 atoms): 2,241 to 4,167 s each on 4 vCPUs (AMD EPYC, Intel Xeon).", "r²SCAN relaxation, 127 runs (164 atoms): 98 to 1,196 s each on 16 vCPUs (AMD EPYC, Intel Xeon).", "HSE06 single point, 4 runs (164 atoms): 420 to 508 s each on 16 vCPUs (AMD EPYC)."]}